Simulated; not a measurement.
{"material": "amorphous Si₅₂B₃₄Mg₁₄ oxide", "family": "silicate glasses and oxynitrides", "design": {"base": "Si", "second": "B", "second_percent": 34, "third": "Mg", "third_percent": 14, "fourth": null, "fourth_percent": 0, "nitrogen": 0}, "nominal_atomic_percent": {"B": 12.64, "Mg": 5.2, "O": 62.83, "Si": 19.33}, "method": "One cell of this glass, which learned potentials quenched from the melt and DFT then relaxed. One cell's values scatter about the glass's. Springs kept the hot anions from pairing. So fast a quench leaves more disorder than a real glass has, and the composition may really crystallise or unmix. VASP then calculated the cells in r²SCAN+rVV10 at one k-point, without spin. A cell counts as relaxed if no force is over 0.15 eV/Å. A learned potential proposes how the ions follow a strain or a field, and directions in which it slides are pinned. That can leave one cell's modulus a fifth too high. The moduli are Voigt's averages, an upper bound. Neighbours are counted within 1.32 times the cation's usual distance to its three nearest anions, and their means are over the cations. The mean bond length averages each kind of bond's median. The formation energy is from the elements' crystals and molecules, whose runs had their own cutoff and k-meshes, with no correction. The electrons' responses are plain r²SCAN's. The spectrum is of independent electrons on a finer mesh, with the empty bands raised by HSE06's shift. Tauc's line is fitted where α is 30,000 to 200,000 per cm, and no gap is given where it ends well below the cells' lowest transitions. The index is at 633 nm, from ε∞ in a finite field, with that spectrum's dispersion.", "check_against_measurements": {"summary": "Against measurements on dense films and bulk glasses of oxides and oxynitrides, this method's mean error, and its root-mean-square error in a change, were: density 1% low and 5% (45 cases); Young's modulus 18% low and 21% (29 cases); index 1% high and 3% (34 cases); dielectric constant κ 3% low and 37% (76 cases); Tauc gap 13% low and 23% (31 cases, and 1 with no value). Over amorphous materials of all sorts, they were 1% high and 2% for 50 bond lengths, and 1% high and 13% for 53 coordination numbers. No formation energy or thermal conductivity was compared.", "properties": {"density": {"bar": "met", "least_change_taken_as_resolved": "12%"}, "Young's modulus": {"bar": "missed, with an error in a change of 21% (23% among films), against a bar of 11% and 64% for predicting no change", "least_change_taken_as_resolved": "26%"}, "refractive index": {"bar": "missed, with an error in a change of 4.1% among films, against a bar of 3.5% and 19% for predicting no change", "least_change_taken_as_resolved": "7%"}, "dielectric constant κ": {"bar": "missed, with an error in a change of 37% (45% among films), against a bar of 15% and 90% for predicting no change", "least_change_taken_as_resolved": "57%"}, "Tauc gap": {"bar": "missed, with an error in a change of 23%, against a bar of 9% and 39% for predicting no change", "least_change_taken_as_resolved": "26%"}, "mean bond length": {"bar": "missed, with an error in a change of 2.7% among films, against a bar of 2% and 22% for predicting no change", "least_change_taken_as_resolved": "4%"}, "mean coordination number": {"bar": "missed, with an error in a change of 13% (15% among films), against a bar of 10% and 69% for predicting no change", "least_change_taken_as_resolved": "17%"}}}, "atoms_in_the_cell": {"B": 12, "Mg": 5, "O": 61, "Si": 19}, "density_g_per_cm3": 2.294, "youngs_modulus_gpa": 49.202, "mean_coordination": 3.722, "mean_bond_length_angstrom": 1.617, "formation_energy_ev_per_atom": -2.812, "static_dielectric_constant": 4.892, "refractive_index": 1.509, "tauc_gap_ev": 6.937, "bulk_modulus_gpa": 34.765, "shear_modulus_gpa": 19.461, "electronic_dielectric_constant": 2.251, "hse06_gap_between_levels_at_gamma_ev": 5.688, "failures": [], "structure_from_the_learned_potential": {"cubic_cell_side_angstrom": 10.83, "positions_angstrom": {"B": [[0.31, 10.116, 4.647], [6.595, 5.897, 10.509], [1.893, 0.302, 3.212], [1.96, 1.717, 1.146], [2.113, 8.834, 3.737], [6.137, 1.537, 0.775], [6.761, 0.454, 2.813], [4.544, 1.425, 6.17], [10.6, 5.032, 10.507], [6.265, 2.307, 4.605], [4.788, 5.019, 3.215], [9.604, 0.226, 6.45]], "Mg": [[0.45, 7.586, 0.665], [8.747, 2.705, 0.145], [8.776, 3.808, 4.008], [3.921, 3.921, 5.923], [6.941, 4.66, 6.295]], "O": [[7.335, 8.422, 1.474], [6.915, 0.61, 1.457], [3.517, 1.912, 6.921], [4.966, 2.321, 5.206], [8.785, 1.17, 9.953], [2.492, 2.834, 0.585], [1.032, 4.572, 10.18], [8.133, 9.42, 9.882], [5.634, 7.827, 3.568], [0.965, 9.368, 9.775], [10.198, 6.055, 8.204], [7.205, 3.104, 5.061], [9.059, 7.596, 6.385], [2.046, 6.718, 1.112], [4.122, 7.588, 5.941], [5.517, 8.86, 7.732], [1.836, 2.302, 8.899], [0.49, 8.312, 7.447], [10.601, 3.708, 4.878], [6.373, 1.552, 3.491], [5.199, 4.361, 7.255], [1.725, 10.744, 7.668], [1.097, 0.918, 0.409], [4.315, 0.055, 8.907], [5.914, 4.977, 9.795], [2.211, 4.423, 5.607], [2.941, 8.558, 8.136], [9.551, 4.186, 9.935], [7.073, 5.484, 0.899], [1.187, 5.446, 3.357], [6.786, 7.17, 10.083], [5.574, 9.42, 10.679], [0.944, 8.914, 4.468], [6.592, 2.828, 0.569], [6.61, 6.912, 5.827], [3.722, 5.353, 2.512], [8.398, 3.56, 2.113], [9.282, 10.606, 7.696], [9.418, 1.553, 6.046], [8.22, 7.894, 3.898], [1.12, 1.924, 6.324], [4.947, 1.155, 0.29], [0.324, 6.229, 5.738], [0.699, 9.316, 1.465], [3.503, 4.212, 9.323], [2.709, 10.029, 3.345], [0.719, 0.391, 3.927], [6.952, 10.115, 3.45], [7.939, 4.621, 7.86], [2.293, 1.359, 2.428], [3.066, 10.106, 0.302], [10.36, 3.563, 7.517], [2.702, 7.63, 3.51], [5.161, 0.255, 6.387], [8.378, 5.425, 4.91], [6.86, 0.277, 8.353], [4.911, 5.444, 4.561], [10.144, 10.168, 5.57], [10.221, 6.092, 0.321], [4.388, 6.526, 8.396], [5.795, 4.207, 2.769]], "Si": [[6.938, 4.057, 1.634], [2.052, 1.482, 7.549], [2.364, 6.312, 2.572], [9.417, 4.615, 8.32], [7.027, 8.546, 3.039], [1.421, 10.143, 0.34], [0.948, 5.0, 4.898], [6.997, 8.637, 10.729], [10.472, 7.045, 6.95], [4.453, 10.556, 10.498], [8.33, 10.824, 9.023], [5.49, 10.462, 7.864], [4.763, 4.985, 8.671], [10.562, 2.695, 6.2], [2.203, 3.504, 9.949], [4.248, 7.859, 7.556], [1.505, 9.249, 8.244], [8.166, 6.962, 5.222], [5.249, 7.035, 4.937]]}}, "structure_relaxed_by_dft": {"cubic_cell_side_angstrom": 10.842, "positions_angstrom": {"B": [[0.328, 10.117, 4.659], [6.597, 5.91, 10.513], [1.934, 0.298, 3.231], [1.985, 1.712, 1.158], [2.14, 8.832, 3.745], [6.152, 1.533, 0.778], [6.769, 0.449, 2.821], [4.543, 1.432, 6.174], [10.602, 5.037, 10.532], [6.271, 2.316, 4.608], [4.798, 5.018, 3.219], [9.615, 0.222, 6.451]], "Mg": [[0.458, 7.586, 0.678], [8.776, 2.698, 0.165], [8.77, 3.835, 4.005], [3.92, 3.923, 5.924], [6.941, 4.665, 6.309]], "O": [[7.343, 8.431, 1.469], [6.935, 0.616, 1.466], [3.503, 1.912, 6.913], [4.966, 2.331, 5.209], [8.814, 1.175, 9.96], [2.503, 2.833, 0.583], [1.014, 4.552, 10.206], [8.152, 9.437, 9.894], [5.644, 7.812, 3.556], [0.976, 9.388, 9.781], [10.214, 6.058, 8.22], [7.209, 3.122, 5.068], [9.063, 7.606, 6.404], [2.054, 6.712, 1.107], [4.126, 7.604, 5.937], [5.524, 8.875, 7.735], [1.838, 2.3, 8.913], [0.488, 8.322, 7.458], [10.599, 3.724, 4.888], [6.387, 1.544, 3.508], [5.194, 4.375, 7.26], [1.711, 10.762, 7.666], [1.118, 0.909, 0.428], [4.323, 0.061, 8.913], [5.889, 4.996, 9.811], [2.207, 4.431, 5.613], [2.945, 8.587, 8.125], [9.547, 4.192, 9.95], [7.08, 5.489, 0.89], [1.183, 5.46, 3.366], [6.807, 7.18, 10.081], [5.588, 9.428, 10.676], [0.964, 8.911, 4.473], [6.604, 2.828, 0.567], [6.611, 6.935, 5.833], [3.721, 5.34, 2.527], [8.413, 3.565, 2.108], [9.298, 10.624, 7.704], [9.42, 1.549, 6.04], [8.225, 7.902, 3.903], [1.1, 1.943, 6.342], [4.96, 1.144, 0.296], [0.316, 6.235, 5.753], [0.718, 9.315, 1.472], [3.48, 4.235, 9.317], [2.746, 10.031, 3.364], [0.756, 0.382, 3.946], [6.937, 10.114, 3.454], [7.929, 4.667, 7.878], [2.326, 1.357, 2.44], [3.079, 10.109, 0.294], [10.329, 3.569, 7.522], [2.727, 7.624, 3.509], [5.168, 0.264, 6.395], [8.38, 5.438, 4.93], [6.871, 0.278, 8.373], [4.919, 5.445, 4.571], [10.168, 10.174, 5.574], [10.227, 6.097, 0.338], [4.377, 6.543, 8.394], [5.811, 4.216, 2.767]], "Si": [[6.948, 4.063, 1.625], [2.042, 1.488, 7.554], [2.37, 6.307, 2.573], [9.408, 4.63, 8.34], [7.032, 8.551, 3.035], [1.435, 10.145, 0.341], [0.939, 5.007, 4.908], [7.013, 8.646, 10.732], [10.478, 7.054, 6.966], [4.465, 10.564, 10.504], [8.349, 10.841, 9.031], [5.503, 10.48, 7.872], [4.752, 5.0, 8.676], [10.551, 2.703, 6.207], [2.2, 3.507, 9.962], [4.251, 7.877, 7.552], [1.504, 9.268, 8.246], [8.169, 6.979, 5.235], [5.252, 7.041, 4.935]]}}, "run_times": ["melt and quench on the learned potential PET-MAD-S 1.6 (with VASP's single points, to correct its pressure), 6 runs (97 to 102 atoms): 6,387 to 7,023 s each on 4 vCPUs (AMD EPYC).", "r²SCAN+rVV10 relaxation in VASP, 6 runs (97 to 102 atoms): 212 to 737 s each on 16 vCPUs (AMD EPYC, Intel Xeon).", "r²SCAN response to a field in VASP, 4 runs (97 to 102 atoms): 630 to 1,259 s each on 16 vCPUs (AMD EPYC, Intel Xeon).", "r²SCAN+rVV10 force constants in VASP, 4 runs (97 to 102 atoms): 405 to 992 s each on 16 vCPUs (AMD EPYC).", "r²SCAN+rVV10 elastic constants in VASP, 6 runs (97 to 102 atoms): 483 to 1,177 s each on 16 vCPUs (AMD EPYC, Intel Xeon).", "HSE06 levels in VASP, 4 runs (97 to 102 atoms): 94 to 163 s each on 16 vCPUs (AMD EPYC, Intel Xeon).", "r²SCAN optical spectrum in VASP, 4 runs (97 to 102 atoms): 259 to 690 s each on 16 vCPUs (AMD EPYC, Intel Xeon).", "r²SCAN response to a field in VASP (again, by damped steps, as the Born charges had missed their sum rule), 2 runs (97 to 102 atoms): 1,918 to 2,398 s each on 16 vCPUs (AMD EPYC)."]}